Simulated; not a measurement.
{"material": "amorphous SiO₂/largely crystalline HfO₂ with an oxide layer of 75% Ta and 25% Gd", "family": "dipole layers between amorphous silica and largely crystalline hafnia", "design": {"dopant": "Gd", "codopant": "Ta", "share": 75}, "added_cations_1e14_per_cm2": {"Gd": 1.81, "Ta": 5.44}, "method": "Learned potentials made this structure. NEP89 quenched the two films, and PET-MAD relaxed them, and then, with every mass set to 25 u, melted the middle of the stack at 5000 K, held it at 3200 K for 4.5 ps, cooled it to 1400 K in 9 ps and then to 100 K, and relaxed it. r²SCAN in VASP at 420 eV (PAW, Γ point, dipole correction) then relaxed it for up to 12 steps, towards 0.12 eV/Å. Atoms tagged 0 stayed where the potentials put them, and those tagged 2 moved as one body. A threshold shift is the vacuum step of a blank, which is the same stack with a layer of HfO₂, less this stack's. The learned potential is poor for open 4f shells, so it melted Y in place of Gd, and only the DFT relaxation tells the two apart. There Gd is trivalent, with its 4f electrons held in the core, so their levels are left out of the gap. Our DFT code has no PAW file of Eu, Gd or Yb with 4f in the core, so VASP calculated these cells. The undoped ones are our DFT code's.", "check_against_measurements": "This method missed its check: for six elements, differences between mean shifts were 0.32 V off, where 0.25 was allowed and predicting no change gives 0.44. That supports a large change's direction, and not its size. The other quantities are unchecked. Measured with Gd alone, in other stacks: about −0.35 V from a cap of unknown dose, though +0.11 V without the gate's silicon overlayer (Caraveo-Frescas et al., Applied Physics Letters, 2012).", "limits": "There is no silicon channel, gate metal or fixed charge, and the layer was put at the interface by hand. The potentials have no explicit long-range electrostatics. PET-MAD's energies favour large dipoles more than r²SCAN's do, so it probably exaggerates differences between layers. The slab's free faces can set its gap. The melt's height is fixed by an assumed volume for each oxide, which the added thickness mostly repeats.", "note": "This is one small glass. Its step scatters from glass to glass by 0.6 to 1.2 V, depending on the layer, so only the mean of many is a prediction. A state's shares are of its weight inside VASP's PAW spheres, and another division would give other shares.", "zero_of_the_shifts": "The blank only adds HfO₂ to HfO₂, which should shift nothing, yet its vacuum step lies 0.26 ± 0.05 V from that of the stack with no layer, for an unknown cause. So the zero of these shifts is unsure by about that much, and those from the blank were mostly more negative than the measured ones. This layer's mean shift is negative from the blank and positive from the stack with no layer, so the calculation doesn't show which way it moves a threshold.", "threshold_shift_of_all_cells_V": {"mean": -0.2, "standard_error": 0.069, "cells": 125, "mean_from_the_stack_with_no_layer": 0.067}, "r2SCAN": {"vacuum_step_hafnia_less_silica_eV": -2.8, "slab_gap_eV": 2.961, "highest_filled_state_shares": {"O": 0.96, "Si": 0.01, "Hf": 0.0, "Gd": 0.02, "Ta": 0.0}, "lowest_empty_state_shares": {"O": 0.14, "Si": 0.0, "Hf": 0.49, "Gd": 0.01, "Ta": 0.36}, "threshold_shift_V": 1.307, "largest_force_left_eV_per_angstrom": 0.491, "dopants": {"Gd": {"effective_coordination_number": 4.81, "oxygen_bond_angstrom": 2.244, "share_of_its_oxygens_on_Si": 0.36, "share_of_its_oxygens_on_Hf": 0.45}, "Ta": {"effective_coordination_number": 4.78, "oxygen_bond_angstrom": 1.923, "share_of_its_oxygens_on_Si": 0.23, "share_of_its_oxygens_on_Hf": 0.54}}, "Si_O_Si_bridges": 43, "oxygens_on_one_Si": 10, "O_O_bonds": 0}, "HSE06_on_that_structure": {"slab_gap_eV": 4.224}, "structure_from_the_learned_potentials": {"cell_angstrom": [10.5, 10.5, 30.0], "elements": "O Si Si O O Si Si O O Si O O Si O O O O O Si O O O O O O O O O Si O O Si O O O Si Si O O O Si O O O Si O O Si O O Si Si Si O Si O O O O Si O O Si Si Si O Si Si O O O O Hf Hf O Hf Hf O O O Hf Hf O O O O O O O O O O Hf O O O Hf Hf Hf O O O O O O Hf O Hf O O O O O O O O O Hf Hf Hf O O O Hf O O O Hf O O Hf Hf Hf O O Hf O O Hf O O Hf O Hf Gd Ta O O O Gd Ta O O O O O O O Ta Ta O O O Ta O O O O Ta O", "tags": "10001011111010010011000010101010111011110000100001011100011010100010011012111211221212221212222112122111222112121122222121111112121121222211112211111111111111111111111111", "positions_angstrom": [[0.176, 0.277, 9.969], [2.773, 7.508, 6.265], [5.548, 6.995, 7.069], [3.584, 1.217, 8.01], [2.593, 2.042, 10.223], [3.217, 6.475, 8.776], [10.224, 4.669, 10.696], [2.29, 3.972, 11.96], [1.823, 9.606, 11.995], [3.474, 9.643, 11.837], [8.172, 2.511, 9.437], [2.497, 7.604, 7.865], [1.585, 2.683, 11.261], [8.548, 8.969, 6.107], [0.393, 4.509, 6.844], [1.929, 1.301, 15.177], [6.854, 7.806, 7.581], [10.115, 5.268, 9.207], [3.784, 1.215, 9.598], [9.469, 5.058, 15.945], [9.142, 8.653, 8.678], [6.147, 5.694, 6.308], [2.276, 0.732, 5.878], [8.913, 0.657, 7.644], [0.415, 3.26, 10.358], [10.33, 0.14, 5.5], [0.941, 1.497, 12.192], [8.212, 4.478, 7.551], [0.514, 0.037, 11.544], [4.796, 1.503, 5.728], [8.856, 4.192, 11.44], [2.027, 4.667, 6.798], [2.871, 6.458, 10.374], [9.462, 10.034, 12.071], [5.174, 1.968, 9.905], [0.05, 9.358, 9.098], [5.384, 3.567, 9.731], [3.835, 10.385, 13.313], [3.778, 10.325, 10.393], [5.628, 7.458, 13.788], [6.69, 4.342, 7.008], [7.545, 0.778, 5.384], [4.416, 7.71, 6.113], [2.776, 3.269, 6.388], [7.898, 0.133, 11.611], [5.593, 3.934, 8.15], [2.401, 5.958, 5.83], [9.656, 5.201, 7.659], [9.346, 6.672, 7.048], [7.866, 1.736, 11.952], [8.824, 0.057, 6.112], [3.253, 5.156, 11.32], [4.487, 7.946, 17.079], [0.433, 8.315, 10.248], [1.202, 10.078, 6.205], [2.55, 5.073, 8.286], [4.798, 6.534, 8.43], [0.299, 5.79, 11.626], [4.123, 4.354, 10.238], [6.364, 1.635, 6.141], [6.516, 3.89, 10.815], [6.475, 1.238, 7.723], [7.872, 3.035, 10.962], [3.366, 1.736, 6.495], [7.773, 1.135, 8.706], [0.888, 9.844, 7.796], [6.11, 8.213, 12.403], [8.456, 7.984, 7.373], [6.737, 3.186, 5.896], [4.066, 5.672, 12.59], [7.639, 0.074, 9.977], [1.851, 8.677, 5.612], [4.629, 3.651, 20.459], [4.696, 2.424, 24.19], [9.96, 2.32, 20.646], [8.252, 3.426, 20.512], [1.235, 8.799, 20.514], [2.944, 1.275, 24.614], [0.946, 7.457, 18.976], [2.468, 6.298, 14.807], [2.942, 10.341, 23.087], [6.448, 10.34, 23.085], [4.505, 9.384, 16.311], [4.695, 3.677, 22.608], [6.43, 7.499, 20.668], [6.447, 8.967, 24.555], [9.946, 8.966, 24.566], [8.206, 8.929, 22.604], [5.326, 7.806, 18.497], [2.943, 6.528, 24.616], [2.966, 7.527, 17.57], [4.695, 0.952, 22.8], [9.943, 5.086, 23.091], [8.195, 6.204, 22.796], [6.446, 1.275, 24.613], [2.978, 10.119, 21.004], [8.116, 8.743, 20.424], [4.695, 7.674, 24.187], [2.72, 6.14, 19.192], [1.187, 8.928, 22.604], [8.198, 3.679, 22.607], [8.407, 4.782, 18.958], [4.886, 10.394, 19.051], [1.996, 9.768, 18.78], [1.194, 0.955, 22.798], [2.942, 5.088, 23.094], [4.694, 6.202, 22.801], [1.189, 3.397, 20.505], [6.467, 4.81, 20.786], [6.447, 3.716, 24.562], [2.993, 2.357, 20.857], [8.197, 0.955, 22.795], [3.077, 7.603, 20.496], [8.225, 7.291, 18.906], [1.194, 3.677, 22.611], [2.941, 8.967, 24.555], [6.445, 6.526, 24.614], [8.197, 2.422, 24.189], [6.445, 5.088, 23.09], [6.514, 6.015, 19.012], [4.696, 8.927, 22.604], [4.459, 2.415, 18.765], [4.503, 5.214, 19.071], [4.812, 3.285, 16.757], [0.37, 7.188, 16.533], [10.095, 10.125, 20.556], [1.313, 1.851, 19.002], [8.197, 7.674, 24.186], [2.869, 4.853, 20.94], [9.941, 3.714, 24.565], [9.936, 0.945, 18.87], [3.082, 0.933, 19.433], [1.192, 7.675, 24.188], [10.087, 7.001, 13.85], [9.942, 6.523, 24.616], [9.945, 10.336, 23.089], [9.945, 1.271, 24.616], [1.193, 6.203, 22.8], [4.88, 8.777, 20.451], [9.911, 4.839, 21.004], [6.33, 4.577, 17.465], [9.886, 6.198, 19.468], [2.945, 3.717, 24.566], [1.194, 2.421, 24.193], [9.535, 7.51, 11.745], [6.484, 1.073, 18.909], [10.273, 9.925, 17.537], [4.437, 1.564, 15.704], [7.892, 10.252, 18.933], [8.285, 3.633, 17.016], [3.497, 0.091, 15.137], [1.082, 4.886, 19.048], [6.408, 2.288, 20.43], [2.022, 9.391, 15.716], [10.193, 2.32, 16.97], [0.967, 4.029, 14.721], [4.992, 6.767, 16.163], [6.471, 10.034, 21.005], [1.18, 8.731, 17.217], [0.397, 5.966, 15.056], [6.466, 1.896, 17.218], [6.794, 9.791, 12.458], [2.751, 3.508, 16.947], [4.313, 6.093, 14.433], [9.882, 7.617, 20.884], [7.312, 7.449, 11.666], [8.316, 2.189, 18.823], [4.572, 8.458, 11.775], [1.286, 2.8, 16.027], [4.804, 4.382, 15.062]]}, "structure_after_r2SCAN": {"cell_angstrom": [10.5, 10.5, 30.0], "elements": "O Si Si O O Si Si O O Si O O Si O O O O O Si O O O O O O O O O Si O O Si O O O Si Si O O O Si O O O Si O O Si O O Si Si Si O Si O O O O Si O O Si Si Si O Si Si O O O O Hf Hf O Hf Hf O O O Hf Hf O O O O O O O O O O Hf O O O Hf Hf Hf O O O O O O Hf O Hf O O O O O O O O O Hf Hf Hf O O O Hf O O O Hf O O Hf Hf Hf O O Hf O O Hf O O Hf O Hf Gd Ta O O O Gd Ta O O O O O O O Ta Ta O O O Ta O O O O Ta O", "tags": "10001011111010010011000010101010111011110000100001011100011010100010011012111211221212221212222112122111222112121122222121111112121121222211112211111111111111111111111111", "positions_angstrom": [[0.181, 0.301, 9.943], [2.773, 7.508, 6.265], [5.548, 6.995, 7.069], [3.584, 1.217, 8.01], [2.777, 1.905, 10.436], [3.217, 6.475, 8.776], [10.41, 4.692, 10.667], [2.467, 4.007, 12.069], [1.935, 9.819, 11.941], [3.579, 9.891, 11.798], [8.266, 2.502, 9.402], [2.497, 7.604, 7.865], [1.767, 2.749, 11.308], [8.548, 8.969, 6.107], [0.393, 4.509, 6.844], [2.357, 2.259, 14.794], [6.854, 7.806, 7.581], [10.115, 5.268, 9.207], [3.918, 1.215, 9.576], [9.991, 5.993, 16.155], [9.142, 8.653, 8.678], [6.147, 5.694, 6.308], [2.276, 0.732, 5.878], [8.913, 0.657, 7.644], [0.781, 3.411, 10.25], [10.33, 0.14, 5.5], [0.89, 1.652, 12.159], [8.212, 4.478, 7.551], [0.563, 0.172, 11.517], [4.796, 1.503, 5.728], [9.099, 4.1, 11.429], [2.027, 4.667, 6.798], [2.911, 6.481, 10.386], [9.529, 10.136, 12.049], [5.268, 2.034, 9.918], [0.05, 9.358, 9.098], [5.468, 3.639, 9.748], [3.989, 10.957, 13.044], [3.998, 10.266, 10.268], [6.077, 7.635, 13.706], [6.69, 4.342, 7.008], [7.545, 0.778, 5.384], [4.416, 7.71, 6.113], [2.776, 3.269, 6.388], [7.995, 0.234, 11.599], [5.593, 3.934, 8.15], [2.401, 5.958, 5.83], [9.656, 5.201, 7.659], [9.346, 6.672, 7.048], [7.917, 1.824, 11.939], [8.824, 0.057, 6.112], [3.343, 5.254, 11.405], [4.845, 8.811, 16.873], [0.535, 8.338, 10.218], [1.202, 10.078, 6.205], [2.55, 5.073, 8.286], [4.798, 6.534, 8.43], [0.405, 5.84, 11.621], [4.255, 4.433, 10.363], [6.364, 1.635, 6.141], [6.692, 4.0, 10.731], [6.475, 1.238, 7.723], [8.002, 3.081, 10.902], [3.366, 1.736, 6.495], [7.773, 1.135, 8.706], [0.888, 9.844, 7.796], [6.245, 8.437, 12.289], [8.456, 7.984, 7.373], [6.737, 3.186, 5.896], [4.09, 5.902, 12.676], [7.659, 0.104, 9.991], [1.851, 8.677, 5.612], [5.038, 4.766, 20.347], [5.107, 3.615, 24.048], [10.358, 3.488, 20.559], [8.647, 4.549, 20.397], [1.621, 9.94, 20.398], [3.356, 2.466, 24.472], [1.357, 8.532, 18.896], [2.752, 7.113, 14.814], [3.353, 11.532, 22.945], [6.859, 11.531, 22.943], [4.904, 10.126, 15.923], [5.106, 4.868, 22.466], [6.793, 8.652, 20.547], [6.858, 10.158, 24.413], [10.356, 10.157, 24.424], [8.617, 10.12, 22.461], [5.74, 8.811, 18.271], [3.354, 7.719, 24.473], [3.326, 8.587, 17.478], [5.106, 2.143, 22.657], [10.354, 6.277, 22.949], [8.606, 7.396, 22.653], [6.857, 2.466, 24.471], [3.363, 11.273, 20.897], [8.496, 9.776, 20.312], [5.106, 8.865, 24.045], [3.114, 7.252, 19.124], [1.598, 10.119, 22.461], [8.608, 4.87, 22.464], [8.819, 5.819, 18.808], [5.239, 11.452, 18.94], [2.389, 10.88, 18.692], [1.605, 2.146, 22.656], [3.353, 6.278, 22.951], [5.105, 7.393, 22.658], [1.594, 4.522, 20.397], [6.884, 5.947, 20.652], [6.858, 4.907, 24.419], [3.397, 3.506, 20.758], [8.608, 2.146, 22.653], [3.481, 8.75, 20.387], [8.577, 8.317, 18.811], [1.605, 4.868, 22.469], [3.352, 10.158, 24.413], [6.856, 7.718, 24.472], [8.608, 3.613, 24.046], [6.856, 6.279, 22.948], [6.884, 7.02, 18.807], [5.107, 10.118, 22.461], [4.841, 3.496, 18.717], [4.893, 6.334, 19.011], [5.212, 3.996, 16.684], [0.679, 8.294, 16.36], [10.553, 11.292, 20.539], [1.69, 2.953, 18.972], [8.608, 8.865, 24.044], [3.264, 6.002, 20.84], [10.352, 4.905, 24.423], [10.356, 2.016, 18.792], [3.452, 2.051, 19.333], [1.603, 8.866, 24.046], [10.351, 7.598, 13.681], [10.353, 7.714, 24.473], [10.356, 11.527, 22.946], [10.356, 2.462, 24.474], [1.604, 7.394, 22.657], [5.245, 9.868, 20.314], [10.3, 6.009, 20.87], [6.681, 5.466, 17.44], [10.266, 7.275, 19.29], [3.356, 4.908, 24.424], [1.605, 3.612, 24.051], [9.578, 7.548, 11.587], [6.912, 2.048, 18.969], [10.625, 10.904, 17.582], [4.842, 2.326, 15.572], [8.358, 11.278, 18.886], [8.658, 4.528, 16.9], [3.866, 0.919, 14.879], [1.51, 5.978, 18.929], [6.802, 3.421, 20.371], [2.377, 10.479, 15.688], [10.585, 3.112, 16.868], [1.249, 4.919, 14.619], [5.182, 7.471, 16.096], [6.849, 11.21, 20.843], [1.533, 9.741, 17.16], [0.783, 6.853, 15.024], [6.829, 2.745, 17.207], [6.883, 9.961, 12.487], [3.138, 4.197, 16.77], [4.596, 6.641, 14.364], [10.265, 8.746, 20.702], [7.316, 7.679, 11.392], [8.706, 3.217, 18.787], [4.595, 8.649, 12.035], [1.64, 3.608, 15.827], [5.271, 5.036, 15.021]]}, "run_times": ["melt and quench of 2 cells with the learned potential PET-MAD, 64 runs (170 atoms): 2,797 to 6,468 s each on 4 vCPUs (AMD EPYC, Intel Xeon).", "r²SCAN relaxation in VASP, 127 runs (170 atoms): 1,144 to 11,300 s each on 16 vCPUs (AMD EPYC, Intel Xeon).", "HSE06 single point in VASP, 4 runs (170 atoms): 1,618 to 2,633 s each on 16 vCPUs (AMD EPYC)."]}